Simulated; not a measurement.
{"formula": "MgZn2(AsO4)2", "space_group": "P2_1/c", "property": "point defect", "of": {"defect": "Mo on As's site"}, "method": {"name": "r²SCAN supercell at one k-point, searched from several starting structures in PBEsol, corrected for its size, and set against HSE06's band edges", "program": "VASP 6.6.1, with our DFT code for the band edges and the permittivity, and pydefect 0.10.1 for the correction"}, "notes": ["Charges from +1 to −3 were calculated, in a supercell of 78 atoms whose images lie 9.9 Å apart. There, at one mean-value k-point, away from Γ, VASP relaxed 21 defect structures with PBEsol, and then, with r²SCAN, the best at each charge that the defect held. A relaxation stops, often at its first step in the second functional, once it is predicted to gain under 4 meV more in the first or 8 meV in the second, and that gain is counted. One that runs out of steps may have up to 50 meV left. The size correction (after Kumagai and Oba) uses a static permittivity of 6.4 to 8.3 by axis.", "Each charge's spin was chosen at a k-point that splits degenerate levels, and in PBEsol unless another came close there, so a higher one may be the true one. Only the nearest neighbours are listed, so longer bonds may be left out. HSE06 often makes so wide a gap too narrow, by a few tenths of an eV or, in the widest, by over 2 eV, so levels may lie further from one edge or both than is given, and one just inside the true gap may be missed. The edges' error also passes into the formation energies of charged states, and of those with a shallow or localised carrier.", "The remaining notes are on the crystal's structure and ground state.", "The gap in r²SCAN is typically 20 to 30% too narrow, by our tests."], "caution": "Some of these results are doubtful; see the notes after them.", "structure": {"cell": {"a": 5.296, "b": 8.401, "c": 8.871, "beta": 119.76}, "sites": [["Mg", "2a", 0, 0, 0], ["Zn", "4e", 0.0175, 0.1388, 0.6127], ["As", "4e", 0.3536, 0.6939, 0.3062], ["O", "4e", 0.1762, 0.6278, 0.7436], ["O", "4e", 0.2132, 0.5668, 0.1357], ["O", "4e", 0.2753, 0.6365, 0.4595], ["O", "4e", 0.2847, 0.1982, 0.1155]], "relaxed_in": "r²SCAN", "starting_structure": "a calculated one from the Materials Project"}, "values": {"host_band_gap_eV": 4.89, "stable_charges": [1, 0, -1], "transition_levels": [{"charges": "+1/0", "above_valence_band_eV": 3.97, "below_conduction_band_eV": 0.92}, {"charges": "0/-1", "above_valence_band_eV": 4.26, "below_conduction_band_eV": 0.63}], "formation_energy_with_fermi_level_at_valence_band_top_eV": {"+1": -2.38, "0": 1.59, "-1": 5.86}, "formation_energy_with_fermi_level_in_mid_gap_eV": 0.07, "growth_for_these_energies": {"favours_the_defect": "most", "chemical_potentials_from_elements_at_0_K_eV": {"Mo": -3.68, "As": -0.96}, "in_equilibrium_with": ["solid ZnO from the Materials Project", "solid Zn₃As₂O₆ from the Materials Project", "solid MgMoO₄ from the Materials Project", "solid ZnMoO₄ from the Materials Project"]}, "unpaired_electrons": {"+1": 0, "0": 1, "-1": 0}, "capture_of_a_carrier": {"charge_before": 0, "captures": "hole", "zero_phonon_line_eV": 3.97, "relaxation_energy_eV": 1.33, "mean_phonon_energy_meV": 80, "huang_rhys_factor": 16.5, "classical_barrier_to_nonradiative_capture_eV": 1.32, "emission_peak_if_radiative_eV": 2.64, "emission_width_at_300_K_eV": 0.8}}, "ground_state": {"method": "r²SCAN", "program": "our DFT code", "energy_above_hull_meV_per_atom": 0, "magnetic_order": "none"}, "notes_on_the_results": {"notes": ["Aligned by the mean electrostatic potential, HSE06's valence-band top lies 0.90 eV below r²SCAN's, and its conduction-band bottom 0.44 eV above r²SCAN's, whose gap is 3.55 eV with the supercell's settings. Unless it is said below, a deep level stays put while those edges move, so its depth changes by that edge's shift.", "At a charge of +1, it has 4 O at 1.74 to 1.81 Å, where As had 4 O at 1.68 to 1.71 Å. At a charge of 0, with one unpaired electron and 84% of the atoms' spin on one Mo, it has 4 O at 1.82 to 1.87 Å, where As had 4 O at 1.68 to 1.71 Å. At a charge of −1, it has 5 O at 1.82 to 1.93 Å, where As had 4 O at 1.68 to 1.71 Å, and lies 0.4 Å off the site, and one O atom has moved 1.2 Å towards the defect's site.", "At a charge of 0 the defect can capture a hole from the valence-band top, which frees 3.97 eV. The atoms then move, by 2.8 amu^½ Å in mass-weighted distance, and give 1.33 eV to phonons, so the emission peaks at 2.64 eV. Of that relaxation, 0.40 eV is the correction for the cell's size, mostly for the ions' polarisation beyond it. The motion and its forces are only those within the cell. By the forces that set off that motion, the phonons' mean energy is 80 meV, and so the Huang–Rhys factor is 17. That makes the band 0.77 eV wide at half its height in the cold, and 0.80 eV at 300 K. The two states' parabolas cross 1.3 eV up, which is the classical barrier to capture without light. Any error in HSE06's gap passes into these energies. Stiff modes rule the phonons' mean energy, so the Huang–Rhys factor is a lower bound. This isn't the light of a transition within Mo's own d or f shells, which wasn't calculated. The hole is taken from its band's edge, though by this method it first traps itself in this crystal, by 0.83 eV, which would lower the zero-phonon line by as much. In our tests in GaN, this method's emission peaks were 0.15 to 0.9 eV too low.", "Where Mo has a partly filled d or f shell, its levels are less sure, since r²SCAN misplaces such a shell. At a charge of −1 the extra electrons spread widely from each of the search's usual starting structures that settled in PBEsol, whose conduction band lies too low. So four distorted starting structures were relaxed again at a k-point where that band lies 0.36 eV higher. The lowest structure that kept those electrons localised was relaxed in r²SCAN at the usual k-point, and kept them there too.", "O₂ is taken as no richer than at 1000 K and 1 bar, and all else is at 0 K. With the Fermi level less than 2.38 eV above the valence-band top its energy is below zero, so it would form until it had pushed the Fermi level back."], "on_the_method": {"known_error": "Twenty donors' levels were 0.15 eV from measured ones on average, but the seven deeper than 0.1 eV were 0.4 off and the worst 1.4; formation energies were 0.5 eV off for Schottky and Frenkel pairs, nearly all in halides, and a like calculation of neutral oxygen vacancies was 0.8 eV off."}}, "run_times": {"this_property": ["Our DFT code, r²SCAN single point (26 atoms, 36 k-points): 28 s on 4 vCPUs (Intel Xeon).", "Our DFT code, HSE06 single point with band energies (26 atoms, 20 k-points, bands at 4 k-points): 2.4 min on 16 vCPUs (Intel Xeon).", "Our DFT code, r²SCAN single point with band energies (26 atoms, 60 k-points, bands at 4 k-points): 6 s on 16 vCPUs (AMD EPYC).", "Our DFT code, r²SCAN DFPT Γ-point phonons, permittivity and Born charges with their ground state (26 atoms, 36 k-points, further k-points of its own for the field's response): 1.9 min on 16 vCPUs (Intel Xeon).", "pydefect, finite-size charge corrections, 24 runs: 1 to 3 s each on 4 vCPUs, summing to 55 s.", "Its runs, timed or not, include those on the perfect crystal, and any on an element, but not those behind its hull of competing phases."]}}